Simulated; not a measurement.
{"material": "Pb(001) on LiCl(001) (rock salt structure)", "family": "metal films on oxides and halides", "design": {"metal": "Pb(001)", "substrate": "LiCl(001)"}, "interface": "Pb(001) on LiCl(001) (rock salt structure)", "metal_structure": "fcc", "model": "A clean film on a clean face, at 0 K. It is strained to a common cell with at least six of its atoms to a layer, and never to a smaller one or a multiple of that, even where the two lattices match, so it usually meets the face at many different sites. The work of adhesion is the work to part them, or twice the metal's surface energy if that is less. The contact angle follows from it by the Young–Dupré equation.", "method": "r²SCAN+rVV10 with PAW, in the DFT code. The learned potential PET-MAD searched for the face's reconstruction and the film's placing, and DFT relaxed the lowest that it found, with the ceramic's lower half held and the film's outer layers rigid. There is no dipole correction. The metal's surface energy is for the film's own strain, by r²SCAN+rVV10, with its own PAW datasets and a smooth cutoff centred on 330 eV. The crystal was strained in the plane as the film is, and its planes' spacing was relaxed. A slab of eight such planes, with one cell in the plane and so no room to reconstruct, was relaxed, and counted from that crystal. With no strain that method gives 0.47 J/m², against 0.47 at 450 eV in the DFT code. Each material's crystal and the ceramic's surface energy were calculated once beforehand, and aren't among this design's timed runs. The crystals are from the DFT code, and a surface energy whose method isn't given above is from the DFT code.", "check_against_measurements": {"summary": "The work of adhesion was compared with published wetting, mostly read at second hand (Harding 1970, Ogino 1973, Li 1992, Gladkikh 2015, and others). Nearly all is of liquid drops, whose works were divided by 0.78, the median ratio of the liquids' measured tensions to the calculated surface energies. On 46 pairs, changes were 0.73 J/m² off, against 0.84 for predicting none, but changes of substrate alone were no better than predicting none, and Fe, Co and Ni on silica came out about 1 J/m² too low. So the least change is supported only for a change of metal. A single contact angle, fitted to all pairs, does better, at 0.60. Pairs that reacted in the laboratory were left out, though some are allowed here, such as Ti on MgO. The angle was not scored, and the height and the barrier are unchecked. Three pairs that were found later, on Y₂O₃ and BaTiO₃, were missed by 0.4 to 0.6 J/m², and leave those figures nearly as they are. Only 16 of the listed crystals were compared, so the rest are unchecked, as are films of Sb, Bi and compounds.", "properties": {"work of adhesion": {"bar": "missed, with an error in a change of 0.73 J/m² where at most 0.45 was allowed, and 73% of signs right where 80% were needed", "least_change_taken_as_resolved": "0.8 J/m²"}}, "failed": {"a work of adhesion's change between two substrates": "an error in a change of 0.68 J/m², against a bar of 0.45 and 0.60 for predicting no change"}}, "caution": "Some of these results are doubtful; see the notes after them.", "work_of_adhesion_J_per_m2": 0.23, "work_to_part_J_per_m2": 0.23, "work_to_part_before_sides_relax_J_per_m2": 0.24, "work_to_part_by_PET_MAD_J_per_m2": 0.12, "given_back_as_sides_relax_J_per_m2": {"film": 0.0, "ceramic": 0.0}, "contact_angle_degrees": 121, "metal_surface_energy_J_per_m2": 0.49, "ceramic_surface_energy_mean_of_both_faces_J_per_m2": 0.29, "first_layer_above_highest_ceramic_atom_angstrom": 3.57, "first_layer_to_nearest_ceramic_atom": {"Pb–Cl": {"least_angstrom": 3.66, "mean_angstrom": 3.88, "film_atoms": 10, "film_atoms_near_the_least": 8, "near_means_within_angstrom": 0.35}, "Pb–Li": {"least_angstrom": 3.75, "mean_angstrom": 3.99, "film_atoms": 10, "film_atoms_near_the_least": 7, "near_means_within_angstrom": 0.35}}, "in_the_top_angstrom_of_a_cell_of_the_bare_face": "1 Cl and 1 Li", "area_angstrom2": 116.1, "film_principal_strains": [-0.0272, -0.0272], "angle_as_laid_between_film_shortest_in_plane_bond_and_face_shortest_repeat_degrees": 18.4, "k_mesh": [3, 3, 1], "electron_barrier_with_HSE06_edges_eV": 3.55, "ceramic_HSE06_gap_on_its_mesh_eV": 7.9, "barrier_range_over_the_middle_atoms_eV": 0.16, "barrier_definition": "The bulk's HSE06 conduction edge, lined up on the electrostatic potential at the slab's middle atoms, less the slab's r²SCAN+rVV10 Fermi level. The range is the span of those atoms' line-ups. That span is between single sites of a thin, relaxed slab, and isn't the mean's error. In 173 test designs the innermost atoms alone moved the mean by at most about 0.25 eV.", "crystals": ["LiCl is indexed in Fm-3m, with a = 5.080 Å, as DFT relaxed it. It started from the Crystallography Open Database's entry 1010326, which PET-MAD relaxed first."], "structure_relaxed_by_PET_MAD": {"cell_angstrom": [[10.776, 0.0, 0.0], [0.0, 10.776, 0.0], [0.0, 0.0, 30.396]], "elements": ["Cl", "Cl", "Cl", "Cl", "Cl", "Cl", "Cl", "Cl", "Cl", "Li", "Li", "Li", "Li", "Li", "Li", "Li", "Li", "Li", "Cl", "Cl", "Cl", "Cl", "Cl", "Cl", "Cl", "Cl", "Cl", "Li", "Li", "Li", "Li", "Li", "Li", "Li", "Li", "Li", "Cl", "Cl", "Cl", "Cl", "Cl", "Cl", "Cl", "Cl", "Cl", "Li", "Li", "Li", "Li", "Li", "Li", "Li", "Li", "Li", "Cl", "Cl", "Cl", "Cl", "Cl", "Cl", "Cl", "Cl", "Cl", "Li", "Li", "Li", "Li", "Li", "Li", "Li", "Li", "Li", "Pb", "Pb", "Pb", "Pb", "Pb", "Pb", "Pb", "Pb", "Pb", "Pb", "Pb", "Pb", "Pb", "Pb", "Pb", "Pb", "Pb", "Pb", "Pb", "Pb", "Pb", "Pb", "Pb", "Pb", "Pb", "Pb", "Pb", "Pb", "Pb", "Pb", "Pb", "Pb", "Pb", "Pb", "Pb", "Pb", "Pb", "Pb", "Pb", "Pb"], "positions_angstrom": [[1.795, 1.793, 5.5], [1.795, 5.385, 5.5], [1.795, 8.977, 5.5], [5.387, 1.793, 5.5], [5.387, 5.385, 5.5], [5.387, 8.977, 5.5], [8.979, 1.793, 5.5], [8.979, 5.385, 5.5], [8.979, 8.977, 5.5], [10.774, 10.773, 5.667], [10.774, 3.589, 5.667], [10.774, 7.181, 5.667], [3.59, 10.773, 5.667], [3.59, 3.589, 5.667], [3.59, 7.181, 5.667], [7.182, 10.773, 5.667], [7.182, 3.589, 5.667], [7.182, 7.181, 5.667], [0.0, 0.0, 8.105], [0.0, 3.592, 8.105], [0.0, 7.184, 8.105], [3.592, 0.0, 8.105], [3.592, 3.592, 8.105], [3.592, 7.184, 8.105], [7.184, 0.0, 8.105], [7.184, 3.592, 8.105], [7.184, 7.184, 8.105], [1.796, 1.796, 8.105], [1.796, 5.388, 8.105], [1.796, 8.98, 8.105], [5.388, 1.796, 8.105], [5.388, 5.388, 8.105], [5.388, 8.98, 8.105], [8.98, 1.796, 8.105], [8.98, 5.388, 8.105], [8.98, 8.98, 8.105], [1.798, 1.793, 10.699], [1.802, 5.385, 10.703], [1.795, 8.976, 10.702], [5.389, 1.798, 10.706], [5.391, 5.39, 10.708], [5.385, 8.978, 10.706], [8.98, 1.8, 10.699], [8.981, 5.392, 10.704], [8.975, 8.984, 10.702], [-0.003, 0.004, 10.674], [0.003, 3.597, 10.673], [-0.001, 7.188, 10.679], [3.59, -0.001, 10.677], [3.598, 3.594, 10.673], [3.594, 7.184, 10.658], [7.179, 0.006, 10.676], [7.186, 3.602, 10.677], [7.181, 7.191, 10.661], [10.765, 10.777, 13.357], [10.791, 3.593, 13.355], [10.774, 7.185, 13.351], [3.582, 10.761, 13.359], [3.606, 3.581, 13.363], [3.59, 7.173, 13.364], [7.173, 10.789, 13.357], [7.197, 3.608, 13.367], [7.181, 7.197, 13.365], [1.793, 1.798, 13.099], [1.796, 5.387, 13.109], [1.783, 8.988, 13.109], [5.39, 1.8, 13.114], [5.392, 5.388, 13.116], [5.385, 8.99, 13.112], [8.987, 1.804, 13.098], [8.992, 5.394, 13.112], [8.979, 8.994, 13.106], [7.979, 4.47, 17.015], [4.745, 3.417, 17.012], [1.516, 2.344, 17.067], [9.081, 1.246, 17.072], [6.928, 7.71, 16.966], [3.675, 6.659, 16.961], [0.434, 5.565, 17.034], [5.855, 0.174, 17.022], [2.621, 9.898, 17.03], [10.168, 8.807, 17.043], [10.154, 3.417, 19.485], [6.917, 2.339, 19.468], [3.696, 1.248, 19.469], [0.458, 0.167, 19.491], [9.068, 6.646, 19.452], [5.845, 5.574, 19.434], [2.626, 4.49, 19.458], [7.986, 9.867, 19.466], [4.765, 8.782, 19.44], [1.541, 7.708, 19.455], [7.992, 4.499, 22.419], [4.759, 3.421, 22.419], [1.527, 2.343, 22.419], [9.07, 1.266, 22.419], [6.915, 7.731, 22.419], [3.682, 6.654, 22.419], [0.449, 5.576, 22.419], [5.837, 0.188, 22.419], [2.604, 9.887, 22.419], [10.147, 8.809, 22.419], [10.147, 3.421, 24.896], [6.915, 2.343, 24.896], [3.682, 1.266, 24.896], [0.449, 0.188, 24.896], [9.07, 6.654, 24.896], [5.837, 5.576, 24.896], [2.604, 4.499, 24.896], [7.992, 9.887, 24.896], [4.759, 8.809, 24.896], [1.527, 7.731, 24.896]]}, "structure_relaxed_by_DFT": {"cell_angstrom": [[10.776, 0.0, 0.0], [0.0, 10.776, 0.0], [0.0, 0.0, 30.396]], "elements": ["Cl", "Cl", "Cl", "Cl", "Cl", "Cl", "Cl", "Cl", "Cl", "Li", "Li", "Li", "Li", "Li", "Li", "Li", "Li", "Li", "Cl", "Cl", "Cl", "Cl", "Cl", "Cl", "Cl", "Cl", "Cl", "Li", "Li", "Li", "Li", "Li", "Li", "Li", "Li", "Li", "Cl", "Cl", "Cl", "Cl", "Cl", "Cl", "Cl", "Cl", "Cl", "Li", "Li", "Li", "Li", "Li", "Li", "Li", "Li", "Li", "Cl", "Cl", "Cl", "Cl", "Cl", "Cl", "Cl", "Cl", "Cl", "Li", "Li", "Li", "Li", "Li", "Li", "Li", "Li", "Li", "Pb", "Pb", "Pb", "Pb", "Pb", "Pb", "Pb", "Pb", "Pb", "Pb", "Pb", "Pb", "Pb", "Pb", "Pb", "Pb", "Pb", "Pb", "Pb", "Pb", "Pb", "Pb", "Pb", "Pb", "Pb", "Pb", "Pb", "Pb", "Pb", "Pb", "Pb", "Pb", "Pb", "Pb", "Pb", "Pb", "Pb", "Pb", "Pb", "Pb"], "positions_angstrom": [[1.795, 1.793, 5.5], [1.795, 5.385, 5.5], [1.795, 8.977, 5.5], [5.387, 1.793, 5.5], [5.387, 5.385, 5.5], [5.387, 8.977, 5.5], [8.979, 1.793, 5.5], [8.979, 5.385, 5.5], [8.979, 8.977, 5.5], [10.774, 10.773, 5.667], [10.774, 3.589, 5.667], [10.774, 7.181, 5.667], [3.59, 10.773, 5.667], [3.59, 3.589, 5.667], [3.59, 7.181, 5.667], [7.182, 10.773, 5.667], [7.182, 3.589, 5.667], [7.182, 7.181, 5.667], [0.0, 0.0, 8.105], [0.0, 3.592, 8.105], [0.0, 7.184, 8.105], [3.592, 0.0, 8.105], [3.592, 3.592, 8.105], [3.592, 7.184, 8.105], [7.184, 0.0, 8.105], [7.184, 3.592, 8.105], [7.184, 7.184, 8.105], [1.796, 1.796, 8.105], [1.796, 5.388, 8.105], [1.796, 8.98, 8.105], [5.388, 1.796, 8.105], [5.388, 5.388, 8.105], [5.388, 8.98, 8.105], [8.98, 1.796, 8.105], [8.98, 5.388, 8.105], [8.98, 8.98, 8.105], [1.794, 1.798, 10.65], [1.792, 5.389, 10.644], [1.796, 8.984, 10.645], [5.388, 1.795, 10.645], [5.386, 5.386, 10.639], [5.391, 8.982, 10.64], [8.981, 1.793, 10.65], [8.98, 5.384, 10.645], [8.984, 8.979, 10.646], [0.002, 0.001, 10.701], [-0.003, 3.591, 10.7], [0.0, 7.184, 10.693], [3.593, 0.003, 10.694], [3.588, 3.593, 10.692], [3.591, 7.186, 10.684], [7.187, -0.002, 10.694], [7.183, 3.588, 10.693], [7.186, 7.182, 10.685], [10.786, 10.775, 13.25], [10.763, 3.594, 13.247], [10.778, 7.184, 13.235], [3.604, 10.787, 13.234], [3.58, 3.605, 13.231], [3.595, 7.196, 13.214], [7.194, 10.762, 13.235], [7.169, 3.58, 13.232], [7.185, 7.17, 13.216], [1.792, 1.796, 13.105], [1.79, 5.386, 13.093], [1.793, 8.986, 13.095], [5.388, 1.795, 13.094], [5.386, 5.384, 13.082], [5.39, 8.984, 13.084], [8.984, 1.794, 13.105], [8.983, 5.382, 13.094], [8.985, 8.982, 13.096], [8.008, 4.518, 16.818], [4.783, 3.414, 16.816], [1.54, 2.327, 16.813], [9.065, 1.272, 16.813], [6.902, 7.743, 16.825], [3.691, 6.63, 16.825], [0.464, 5.568, 16.812], [5.821, 0.185, 16.814], [2.592, 9.857, 16.817], [10.133, 8.805, 16.813], [10.169, 3.425, 19.202], [6.926, 2.358, 19.216], [3.681, 1.242, 19.215], [0.435, 0.174, 19.199], [9.073, 6.67, 19.226], [5.856, 5.58, 19.246], [2.632, 4.471, 19.223], [7.967, 9.903, 19.219], [4.739, 8.794, 19.242], [1.519, 7.704, 19.225], [7.994, 4.493, 22.091], [4.761, 3.416, 22.091], [1.528, 2.338, 22.091], [9.071, 1.26, 22.091], [6.916, 7.726, 22.091], [3.683, 6.648, 22.091], [0.45, 5.571, 22.091], [5.838, 0.183, 22.091], [2.606, 9.881, 22.091], [10.149, 8.804, 22.091], [10.149, 3.416, 24.568], [6.916, 2.338, 24.568], [3.683, 1.26, 24.568], [0.45, 0.183, 24.568], [9.071, 6.648, 24.568], [5.838, 5.571, 24.568], [2.606, 4.493, 24.568], [7.994, 9.881, 24.568], [4.761, 8.804, 24.568], [1.528, 7.726, 24.568]]}, "notes_on_the_results": {"warnings": ["To fit the cell, the film's area is reduced by over 5%. The metal's surface energy is that strained film's. The comparison with measurements used unstrained ones, so it doesn't test this one.", "The work to part, the contact angle and any cap on the work of adhesion are the strained film's too. A thick film or a drop would shed the strain, and its values would need a less strained cell."]}, "run_times": ["search of a film's placings with PET-MAD (112 atoms): 61 s on 16 vCPUs (AMD EPYC).", "r²SCAN+rVV10 relaxation of a slab, 5 runs (40 to 112 atoms): 36 to 181 s each on 16 vCPUs (AMD EPYC).", "r²SCAN+rVV10 relaxation of a joined cell (112 atoms): 413 s on 16 vCPUs (Intel Xeon).", "r²SCAN+rVV10 relaxation of a bare slab, 2 runs (72 atoms): 47 to 57 s each on 16 vCPUs (Intel Xeon).", "r²SCAN+rVV10 relaxation of a bare film in the DFT code, 2 runs (40 atoms): 156 to 165 s each on 16 vCPUs (Intel Xeon).", "r²SCAN+rVV10 single point of a crystal (2 atoms): 4 s on 16 vCPUs (Intel Xeon).", "HSE06 single point of a crystal (2 atoms): 6 s on 16 vCPUs (Intel Xeon).", "r²SCAN+rVV10 single point of a joined cell (112 atoms): 94 s on 16 vCPUs (Intel Xeon).", "r²SCAN+rVV10 relaxation of a metal's crystal and slab, 2 runs (8 atoms): 20 to 26 s each on 16 vCPUs (Intel Xeon)."]}